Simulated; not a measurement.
{"material": "amorphous SiO₂/largely crystalline HfO₂ with an oxide layer of 50% Bi and 50% Sc, at 3.6×10¹⁴ cations/cm²", "family": "thinner and thicker dipole layers between amorphous silica and largely crystalline hafnia", "design": {"dopant": "Sc", "codopant": "Bi", "share": 50, "cations": 4}, "added_cations_1e14_per_cm2": {"Bi": 1.81, "Sc": 1.81}, "method": "Learned potentials made this structure. NEP89 quenched the two films, and PET-MAD relaxed them, and then, with every mass set to 25 u, melted the middle of the stack at 5000 K, held it at 3200 K for 4.5 ps, cooled it to 1400 K in 9 ps and then to 100 K, and relaxed it. r²SCAN at 500 eV (PAW, Γ point, dipole correction) then relaxed it for up to 12 steps, towards 0.12 eV/Å. Atoms tagged 0 stayed where the potentials put them, and those tagged 2 moved as one body. The undoped stacks' and crystalline oxides' values were calculated beforehand in the DFT code, with the same PAW files. A threshold shift is the vacuum step of a blank, which is the same stack with a layer of HfO₂, less this stack's. The blank's layer has as many cations as this one. What HSE06 adds to the blank is taken from a blank with eight. No cell was tested for whether bonds still join the silica to the hafnia.", "check_against_measurements": "At this dose the method failed its check. With La, Al and Y, mean shifts from the blank were 0.165 V off, where predicting no shift gives 0.166, though the three came out in the measured order. From the stack with no layer, which wasn't the check's zero, they were 0.05 V off. The measured values were interpolated or scaled from other doses, and the other elements and quantities are unchecked at this one. No measured shift was compared for Bi. Measured with Sc alone, in other stacks: −0.05 V for a whole film of its oxide, with fixed charge taken out (Adachi et al., ECS Transactions 11(4), 157, 2007).", "limits": "There is no silicon channel, gate metal or fixed charge, and the layer was put at the interface by hand. The potentials have no explicit long-range electrostatics. PET-MAD's energies favour large dipoles more than r²SCAN's do, so it probably exaggerates differences between layers. The slab's free faces can set its gap. The melt's height is fixed by an assumed volume for each oxide, which the added thickness mostly repeats.", "note": "This is one small glass. Its step scatters from glass to glass by 0.6 to 1.2 V, depending on the layer, so only the mean of many is a prediction. A state's shares are as the DFT code divides it among the atoms, and another division would give other shares.", "zero_of_the_shifts": "The blank only adds HfO₂ to HfO₂, which should shift nothing, yet its vacuum step lies 0.21 ± 0.05 V from that of the stack with no layer, for an unknown cause. So the zero of these shifts is unsure by about that much, and those from the blank were mostly more negative than the measured ones.", "threshold_shift_of_all_cells_V": {"mean": -0.332, "standard_error": 0.062, "cells": 126, "mean_from_the_stack_with_no_layer": -0.119}, "r2SCAN": {"vacuum_step_hafnia_less_silica_eV": -1.369, "slab_gap_eV": 4.218, "highest_filled_state_shares": {"Si": 0.0, "O": 0.95, "Hf": 0.05, "Bi": 0.0, "Sc": 0.0}, "lowest_empty_state_shares": {"Si": 0.01, "O": 0.44, "Hf": 0.18, "Bi": 0.29, "Sc": 0.08}, "threshold_shift_V": -0.217, "largest_force_left_eV_per_angstrom": 0.092, "dopants": {"Bi": {"effective_coordination_number": 3.77, "oxygen_bond_angstrom": 2.196, "share_of_its_oxygens_on_Si": 0.29, "share_of_its_oxygens_on_Hf": 0.71}, "Sc": {"effective_coordination_number": 4.15, "oxygen_bond_angstrom": 2.022, "share_of_its_oxygens_on_Si": 0.22, "share_of_its_oxygens_on_Hf": 0.89}}, "Si_O_Si_bridges": 45, "oxygens_on_one_Si": 6, "O_O_bonds": 0}, "structure_from_the_learned_potentials": {"cell_angstrom": [10.5, 10.5, 28.0], "elements": "Si Si Si Si O Si O O O O O O O O Si O Si O O O O Si Si O Si O Si Si O Si O Si O O Si O O Si Si O Si O O O Si O Si O O O O O O O O Si O O O Si O O O O O O Si O O O Si O O O O Hf Hf Hf O O Hf O Hf O Hf O O Hf O O Hf Hf O O Hf Hf O O Hf Hf O O O O Hf O O Hf O Hf O O Hf O O O O O O O Hf O O O O Hf Hf O O O O O Hf Hf O O O O O O O O Hf Hf Bi Bi O O Sc O O O O Sc", "tags": "1011010101001010100110011001000000101001000111001101111100101101010111101222222221111221111221211111112211122121212122121112112122111222121222221111111111", "positions_angstrom": [[5.344, 1.295, 11.08], [0.029, 0.477, 6.316], [3.061, 0.426, 12.628], [1.457, 1.156, 10.01], [0.359, 4.674, 5.677], [8.176, 2.508, 11.351], [9.82, 3.483, 7.699], [7.856, 8.365, 15.054], [0.684, 6.24, 7.886], [6.907, 1.494, 11.389], [0.181, 1.954, 5.664], [3.672, 9.9, 7.968], [10.126, 7.484, 10.174], [10.15, 7.222, 5.688], [4.394, 3.954, 9.581], [7.643, 7.976, 5.766], [10.311, 6.129, 9.263], [6.54, 6.491, 7.564], [8.519, 3.264, 5.396], [5.12, 0.043, 10.06], [1.493, 7.408, 11.991], [5.299, 6.483, 8.576], [2.772, 0.63, 7.367], [2.282, 1.227, 13.777], [9.045, 10.32, 11.585], [7.267, 3.893, 7.618], [9.726, 9.904, 8.837], [1.576, 4.081, 10.904], [4.418, 3.445, 8.067], [9.18, 8.419, 6.192], [9.658, 9.838, 5.516], [4.358, 3.107, 6.497], [4.987, 6.878, 5.485], [2.139, 1.494, 8.595], [8.926, 8.691, 13.869], [1.559, 10.446, 6.524], [3.845, 6.828, 12.546], [0.732, 6.16, 6.256], [6.57, 6.749, 5.975], [5.303, 8.031, 9.103], [3.713, 6.039, 6.148], [9.44, 8.628, 7.811], [3.912, 6.239, 7.752], [4.872, 2.729, 10.507], [4.323, 9.294, 9.373], [0.452, 5.093, 10.32], [8.556, 4.02, 8.573], [9.779, 0.637, 7.76], [3.056, 9.331, 12.951], [9.405, 7.41, 12.871], [2.232, 6.563, 5.755], [0.951, 2.595, 10.577], [5.345, 5.294, 9.684], [8.161, 9.745, 12.841], [8.369, 3.077, 9.856], [10.499, 7.888, 11.707], [7.074, 5.351, 5.325], [8.817, 5.601, 8.896], [9.338, 1.406, 11.766], [9.993, 3.36, 6.088], [8.121, 3.722, 12.376], [2.463, 0.652, 11.15], [3.708, 4.437, 5.8], [0.595, 10.312, 9.635], [3.584, 1.677, 6.408], [1.884, 4.407, 12.453], [7.146, 3.866, 5.994], [2.906, 4.347, 10.024], [3.272, 8.612, 10.433], [8.604, 9.972, 10.038], [3.0, 8.05, 11.936], [5.812, 2.971, 5.763], [4.297, 0.46, 15.904], [0.72, 6.622, 22.622], [7.724, 6.622, 22.615], [4.223, 0.003, 21.144], [5.972, 2.668, 22.245], [7.723, 0.005, 21.146], [5.973, 4.138, 20.852], [9.475, 6.667, 20.659], [9.472, 2.668, 22.252], [3.04, 3.022, 17.385], [4.202, 9.542, 17.281], [7.566, 5.444, 14.834], [3.056, 1.955, 15.5], [5.974, 6.666, 20.659], [9.474, 4.139, 20.861], [2.722, 6.835, 18.571], [9.232, 0.46, 16.722], [2.439, 5.59, 17.022], [7.617, 4.06, 16.696], [7.723, 5.253, 21.142], [7.719, 3.816, 22.672], [0.576, 2.808, 18.519], [0.723, 5.255, 21.148], [6.072, 6.981, 18.639], [3.526, 3.888, 14.888], [6.079, 8.619, 16.959], [0.934, 4.25, 17.204], [2.18, 1.434, 18.507], [4.454, 6.22, 15.177], [4.296, 5.509, 18.829], [2.47, 1.419, 20.662], [2.472, 9.391, 20.861], [2.868, 5.58, 13.837], [0.657, 0.24, 19.06], [4.349, 8.052, 18.825], [0.721, 0.006, 21.148], [5.975, 1.416, 20.662], [8.145, 9.262, 17.22], [2.469, 6.67, 20.664], [0.943, 3.176, 15.537], [4.223, 5.254, 21.143], [10.262, 9.234, 14.621], [4.224, 6.62, 22.618], [9.861, 8.024, 17.193], [9.472, 9.39, 20.856], [4.224, 3.813, 22.67], [3.851, 0.246, 18.797], [5.974, 9.388, 20.855], [4.372, 4.67, 16.65], [8.255, 2.868, 18.074], [7.952, 10.485, 18.874], [0.722, 1.373, 22.623], [7.697, 5.444, 19.015], [9.389, 1.407, 18.584], [2.473, 2.667, 22.248], [0.794, 5.806, 18.974], [7.721, 9.064, 22.672], [0.72, 9.065, 22.673], [1.418, 6.547, 14.725], [7.861, 7.919, 18.7], [9.372, 6.497, 18.537], [2.472, 7.918, 22.249], [4.223, 9.062, 22.672], [0.723, 3.816, 22.675], [9.61, 5.153, 16.996], [7.723, 1.373, 22.621], [2.497, 8.387, 17.1], [4.222, 1.371, 22.617], [2.473, 4.14, 20.859], [9.472, 1.419, 20.665], [5.973, 7.916, 22.245], [9.472, 7.917, 22.245], [9.237, 4.638, 13.878], [10.303, 1.357, 15.079], [10.43, 9.498, 11.869], [6.226, 5.845, 16.977], [0.915, 8.088, 15.806], [5.801, 3.338, 16.487], [1.664, 0.854, 16.566], [8.701, 3.039, 15.226], [4.596, 0.97, 12.487], [6.322, 6.916, 15.275]]}, "structure_after_r2SCAN": {"cell_angstrom": [10.5, 10.5, 28.0], "elements": "Si Si Si Si O Si O O O O O O O O Si O Si O O O O Si Si O Si O Si Si O Si O Si O O Si O O Si Si O Si O O O Si O Si O O O O O O O O Si O O O Si O O O O O O Si O O O Si O O O O Hf Hf Hf O O Hf O Hf O Hf O O Hf O O Hf Hf O O Hf Hf O O Hf Hf O O O O Hf O O Hf O Hf O O Hf O O O O O O O Hf O O O O Hf Hf O O O O O Hf Hf O O O O O O O O Hf Hf Bi Bi O O Sc O O O O Sc", "tags": "1011010101001010100110011001000000101001000111001101111100101101010111101222222221111221111221211111112211122121212122121112112122111222121222221111111111", "positions_angstrom": [[5.335, 1.276, 11.066], [0.029, 0.477, 6.316], [3.084, 0.327, 12.563], [1.462, 1.11, 9.996], [0.359, 4.674, 5.677], [8.159, 2.48, 11.333], [9.82, 3.483, 7.699], [7.809, 8.191, 14.942], [0.684, 6.24, 7.886], [6.906, 1.447, 11.344], [0.181, 1.954, 5.664], [3.672, 9.9, 7.968], [10.15, 7.483, 10.123], [10.15, 7.222, 5.688], [4.388, 3.945, 9.581], [7.643, 7.976, 5.766], [10.316, 6.11, 9.253], [6.54, 6.491, 7.564], [8.519, 3.264, 5.396], [5.098, 0.014, 10.066], [1.472, 7.394, 11.964], [5.299, 6.483, 8.576], [2.772, 0.63, 7.367], [2.219, 1.069, 13.686], [9.02, 10.3, 11.574], [7.267, 3.893, 7.618], [9.726, 9.904, 8.837], [1.551, 4.024, 10.866], [4.418, 3.445, 8.067], [9.18, 8.419, 6.192], [9.658, 9.838, 5.516], [4.358, 3.107, 6.497], [4.987, 6.878, 5.485], [2.139, 1.494, 8.595], [8.874, 8.574, 13.782], [1.559, 10.446, 6.524], [3.805, 6.689, 12.469], [0.732, 6.16, 6.256], [6.57, 6.749, 5.975], [5.328, 8.034, 9.088], [3.713, 6.039, 6.148], [9.44, 8.628, 7.811], [3.912, 6.239, 7.752], [4.879, 2.723, 10.509], [4.316, 9.27, 9.36], [0.433, 5.048, 10.295], [8.556, 4.02, 8.573], [9.779, 0.637, 7.76], [3.158, 9.233, 12.869], [9.36, 7.339, 12.756], [2.232, 6.563, 5.755], [0.936, 2.531, 10.574], [5.334, 5.291, 9.686], [8.132, 9.691, 12.81], [8.371, 3.065, 9.846], [10.489, 7.873, 11.659], [7.074, 5.351, 5.325], [8.817, 5.601, 8.896], [9.318, 1.382, 11.773], [9.993, 3.36, 6.088], [8.089, 3.686, 12.361], [2.501, 0.571, 11.083], [3.708, 4.437, 5.8], [0.607, 10.266, 9.616], [3.584, 1.677, 6.408], [1.828, 4.313, 12.422], [7.146, 3.866, 5.994], [2.889, 4.308, 10.009], [3.259, 8.522, 10.368], [8.596, 9.977, 10.021], [3.006, 7.948, 11.871], [5.812, 2.971, 5.763], [4.207, 0.238, 15.806], [0.668, 6.319, 22.478], [7.671, 6.318, 22.471], [4.171, -0.3, 21.0], [5.92, 2.364, 22.101], [7.67, -0.299, 21.002], [5.92, 3.835, 20.708], [9.422, 6.363, 20.515], [9.419, 2.364, 22.107], [2.974, 2.792, 17.294], [4.167, 9.296, 17.152], [7.544, 5.274, 14.794], [3.007, 1.773, 15.402], [5.921, 6.362, 20.515], [9.421, 3.835, 20.717], [2.668, 6.593, 18.444], [9.181, 0.222, 16.594], [2.392, 5.362, 16.89], [7.555, 3.833, 16.642], [7.671, 4.949, 20.998], [7.666, 3.512, 22.528], [0.523, 2.536, 18.402], [0.671, 4.951, 21.003], [6.023, 6.744, 18.519], [3.483, 3.705, 14.794], [6.04, 8.381, 16.833], [0.906, 4.005, 17.118], [2.116, 1.156, 18.375], [4.414, 6.042, 15.094], [4.236, 5.255, 18.701], [2.417, 1.115, 20.518], [2.419, 9.088, 20.717], [2.842, 5.446, 13.788], [0.612, -0.054, 18.915], [4.301, 7.794, 18.695], [0.668, -0.298, 21.004], [5.922, 1.112, 20.518], [8.105, 9.018, 17.106], [2.416, 6.366, 20.52], [0.908, 2.975, 15.426], [4.17, 4.95, 20.999], [10.213, 9.081, 14.545], [4.172, 6.316, 22.473], [9.819, 7.778, 17.076], [9.419, 9.086, 20.712], [4.171, 3.509, 22.526], [3.806, -0.021, 18.667], [5.921, 9.084, 20.711], [4.336, 4.453, 16.555], [8.189, 2.608, 17.989], [7.906, 10.218, 18.753], [0.67, 1.069, 22.478], [7.652, 5.166, 18.847], [9.337, 1.148, 18.449], [2.42, 2.363, 22.104], [0.75, 5.527, 18.838], [7.669, 8.76, 22.528], [0.667, 8.761, 22.529], [1.371, 6.411, 14.634], [7.815, 7.653, 18.564], [9.327, 6.24, 18.398], [2.419, 7.614, 22.105], [4.171, 8.758, 22.527], [0.67, 3.512, 22.531], [9.578, 4.9, 16.87], [7.67, 1.069, 22.477], [2.453, 8.166, 17.0], [4.169, 1.067, 22.472], [2.42, 3.836, 20.714], [9.42, 1.115, 20.521], [5.92, 7.612, 22.101], [9.419, 7.613, 22.101], [9.243, 4.497, 13.891], [10.25, 1.168, 14.95], [10.41, 9.482, 11.848], [6.16, 5.616, 16.868], [0.87, 7.939, 15.724], [5.743, 3.102, 16.403], [1.582, 0.639, 16.424], [8.66, 2.846, 15.155], [4.588, 0.955, 12.476], [6.277, 6.73, 15.183]]}, "run_times": ["melt and quench of 2 cells with the learned potential PET-MAD, 64 runs (154 atoms): 2,175 to 4,203 s each on 4 vCPUs (AMD EPYC, Intel Xeon).", "r²SCAN relaxation, 128 runs (154 atoms): 75 to 1,168 s each on 16 vCPUs (AMD EPYC, Intel Xeon).", "HSE06 single point, 4 runs (154 atoms): 345 to 671 s each on 16 vCPUs (AMD EPYC, Intel Xeon)."]}